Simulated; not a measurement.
{"film": "amorphous In–Zn oxide (In:Zn = 2:1)", "defect": "two added H, from a split H₂", "method": "Plane-wave PAW DFT in VASP 6.6.1, with the potentials In_d, Ga_d_GW, Zn, O and H, at 450 eV, in a periodic amorphous cell of about 72 metal atoms, made self-consistent at the one k-point (¼, ¼, ¼). Each run begins with a rough one in PBEsol, which in a charged cell gives a BRMIX warning, as it starts from neutral atoms. Every run is a single point at a structure that r²SCAN relaxed in our DFT code, in a cell that a learned potential had quenched. A defect's structure is a minimum from a search about one site. It needn't be the lowest there, nor its charge the stable one. The cell has one defect for about 100 O, and a uniform background cancels any charge. Its O are matched to the perfect film's by the least movement, which also names any vacant site, and a distance from the defect is from the nearest of that site and its H. r²SCAN and LAK are meta-GGAs, and HSE06 is a screened hybrid. A quadrupole coupling, as NMR sees it, is C_Q = eQV_zz/h, where V_zz is the largest principal value in size of the electric field gradient at the nucleus, with the atoms at rest and no spin. η is that tensor's asymmetry, from 0 to 1, and near 1 the sign of C_Q means little. Q is 2.85783 for ²H, −25.58 for ¹⁷O, 772 for ¹¹⁵In, 107 for ⁷¹Ga and 122 for ⁶⁷Zn, in mb (Pyykkö, Mol. Phys. 116, 1328, 2018), the last good to 8%. The cores are frozen, so their polarisation is left out. The atoms described are any H, any hydroxyl's O, the nearest metal to any H on metal and, where electrons are trapped, the nearby metal or pair of metals whose spheres gain most s electrons in r²SCAN. Beside an H, those must also match the metals that hold the electrons in our DFT code. If that leaves no O or no metal, the most changed one is added, which is that within 4 Å whose 1s level the defect moves most, up or down. In, Ga and Zn count as bonded to O within 2.65, 2.35 and 2.5 Å, and to H within 2.45, 2.2 and 2.25, and H to O within 1.3.", "film's_making": "The film is modelled by 8 cubic, periodic and stoichiometric cells of 168 atoms, with no surface and no hydrogen of their own. A learned potential cooled each from a melt, at 30 K/ps from 1,900 to 700 K, at no pressure. Most compositions were cooled more slowly, but those like this one then tend to crystallise. r²SCAN relaxed the cells to zero pressure, though a cube keeps a shear stress of about 1 GPa, and aged them: it put a vacancy (neutral, and +2) or a proton at each O, or a hydride beside each metal atom, relaxed, undid that and relaxed again, and kept any form that was over 0.04 eV lower with no O–O or metal–metal bond. A wider search can still find lower ones. A sputtered or ALD film isn't made so, and its structure may differ.", "known_errors": "Against PySCF's r²SCAN with all electrons in 11 small molecules, the gradients at In, Ga and Zn were on average 10 to 12% too small with the usual potentials, and 2 to 4% with semicore ones, which free the next s and p shells. With either they were about 4% too small at O, and 3% too large at H. In four cells of amorphous InGaZnO₄, semicore potentials raised In's by 10%, Ga's by 9% and Zn's by 4%. No value here is corrected for that. In five defects' cells with the usual potentials, a cutoff of 600 eV or four k-points moved an element's in r²SCAN by under 1% on average. No larger cell was tried, and no second code has repeated a film.", "lab_check": "Against seven measured couplings of Zn, Ga and O in crystalline oxides and hydroxides, r²SCAN's median miss was 20%, which misses our bar of 15%, LAK's 20% and HSE06's 18%. r²SCAN's were 20 to 26% too small at three Ga, 43% at the one Zn, and up to 17% too large at three O. With semicore potentials, which we tried afterwards, its median miss was 18%. We found none at In or H, or in a film.", "series": "Quadrupole couplings: split H₂ molecules in amorphous In–Zn oxide (In:Zn = 2:1)", "cell": {"name": "cell 3, site 95", "atoms_with_no_defect": "In48 Zn24 O96", "side_Å": 13.03, "film's_density_g/cm³": 6.48}, "charge": "0", "hydrogen_is": "one H on metal and a hydroxyl", "atoms_within_4_Å_of_the_defect_or_described_below,_by_their_numbers_in_this_cell,_xyz_in_Å": "H 168: 0.00 0.00 0.00; H 169: 2.98 0.90 1.39; O 95: 0.85 0.50 -0.12; Zn 53: 4.28 1.88 1.22; O 99: -1.19 -0.81 0.99; Zn 58: 2.99 -0.40 2.56; In 3: 0.06 0.26 2.57; Zn 48: 0.33 -2.31 1.15; In 9: 0.32 2.42 -0.90; In 42: 2.12 -0.81 -1.41; O 73: 1.13 -2.46 -0.56; O 115: 4.05 3.11 2.82; O 136: -0.83 1.41 -2.34; O 75: 1.17 1.85 3.49; O 82: 3.94 0.30 4.12; In 36: 1.87 3.46 2.40; O 91: 4.30 -0.73 -0.74; O 72: 1.31 -1.33 2.47; O 80: 6.00 0.96 1.43; O 76: 4.31 -1.79 2.15; Zn 71: 5.47 -0.88 0.89; O 144: -1.32 1.79 2.26; O 150: 4.95 2.53 -0.55; O 88: 1.55 3.62 0.35; In 8: -2.61 0.40 -1.92; In 44: -2.93 0.63 1.75; O 159: -3.36 1.27 -0.17; In 31: -2.63 -2.40 0.87; O 109: 1.03 -0.97 -3.44; O 106: 2.80 0.95 -2.36; O 158: -3.35 -1.52 -1.00; In 14: 4.85 0.92 -2.00; In 33: 4.72 2.22 4.70", "nuclei": [{"nucleus": "²H of atom 168", "is": "a hydroxyl's H", "neighbours_(and_how_many_O_each_metal_has)": "nearest O at 0.992 and 1.74 Å; its O has In at 2.14 Å (5 O), In at 2.24 Å (6 O)", "C_Q_MHz": {"r²SCAN": 0.212, "LAK": 0.211, "HSE06": 0.214}, "η": {"r²SCAN": 0.05, "LAK": 0.05, "HSE06": 0.06}}, {"nucleus": "²H of atom 169", "is": "an H on metal", "neighbours_(and_how_many_O_each_metal_has)": "Zn at 1.64 Å (3 O), Zn at 1.75 Å (3 O); nearest O at 2.64 and 2.84 Å", "C_Q_MHz": {"r²SCAN": 0.058, "LAK": 0.06, "HSE06": 0.06}, "η": {"r²SCAN": 0.4, "LAK": 0.39, "HSE06": 0.4}}, {"nucleus": "¹⁷O of atom 95", "is": "a hydroxyl's O", "neighbours_(and_how_many_O_each_metal_has)": "In at 2.14 Å (5 O), In at 2.24 Å (6 O); H at 0.992 Å", "from_the_defect_Å": 0.99, "in_the_perfect_film": "In at 2.06 Å (5 O), In at 2.09 Å (5 O), In at 2.13 Å (6 O)", "moved_from_there_Å": 0.41, "in_the_perfect_film_in_r²SCAN": {"C_Q_MHz": 5.54, "η": 0.3}, "C_Q_MHz": {"r²SCAN": 4.96, "LAK": 4.94, "HSE06": 5.08}, "η": {"r²SCAN": 0.79, "LAK": 0.9, "HSE06": 0.77}}, {"nucleus": "⁶⁷Zn of atom 53", "is": "the nearest metal to an H on metal", "neighbours": "O at 1.96, 2.00 and 2.03 Å; H at 1.64 Å; nearest metal Zn at 2.92 Å", "from_the_defect_Å": 1.64, "in_the_perfect_film": "O at 1.91, 1.93, 1.93 and 2.22 Å; nearest metal Zn at 2.91 Å", "moved_from_there_Å": 0.99, "in_the_perfect_film_in_r²SCAN": {"C_Q_MHz": 30.8, "η": 0.59}, "C_Q_MHz": {"r²SCAN": -15.5, "LAK": -15.8, "HSE06": -16.4}, "η": {"r²SCAN": 0.43, "LAK": 0.43, "HSE06": 0.38}}], "other_atoms_within_4_Å": {"columns": "the atom (and its neighbours), its distance from the defect in Å, C_Q in MHz in the perfect film in r²SCAN, the same here in r²SCAN, LAK and HSE06, and η here in r²SCAN", "rows": ["O 99 (In3Zn) 1.74 3.90 2.87 2.57 3.09 0.65", "Zn 58 (3 O and 1 H, was 4 O) 1.75 30.0 -15.3 -15.4 -15.8 0.92", "In 3 (5 O) 2.58 -104 -370 -366 -393 0.74", "Zn 48 (4 O) 2.60 28.1 28.9 29.4 29.3 0.39", "In 9 (5 O) 2.60 433 381 374 401 0.34", "In 42 (6 O) 2.67 -180 -272 -269 -287 0.53", "O 73 (In2Zn) 2.77 4.58 4.42 3.90 4.77 0.43", "O 115 (In3Zn) 2.84 -2.85 -3.25 -3.16 -3.34 0.68", "O 136 (In2Zn) 2.86 5.28 5.18 4.82 5.43 0.49", "O 75 (In3) 2.93 2.87 -3.06 -2.85 -3.25 0.65", "O 82 (In2Zn2, was In2Zn) 2.96 4.03 3.57 3.28 3.81 0.59", "In 36 (5 O) 2.97 -223 -220 -219 -234 0.48", "O 91 (In2Zn2) 2.99 1.36 1.80 1.71 1.91 0.06", "O 72 (InZn2, was InZn3) 2.99 2.45 4.02 3.82 4.22 0.68", "O 80 (Zn4) 3.02 -1.07 1.07 0.97 1.14 0.16", "O 76 (Zn4) 3.10 -2.07 2.54 2.36 2.63 0.53", "Zn 71 (4 O) 3.10 -8.7 -10.4 -10.6 -10.9 0.92", "O 144 (In3) 3.17 1.61 2.63 2.30 2.86 0.54", "O 150 (InZn3, was InZn2) 3.21 4.26 2.05 1.89 2.17 0.91", "O 88 (In3) 3.24 4.54 4.69 4.32 4.98 0.32", "In 8 (5 O) 3.27 312 301 297 318 0.54", "In 44 (5 O) 3.47 -187 -104 -104 -111 0.88", "O 159 (In3, was In3Zn) 3.60 2.83 4.25 3.90 4.53 0.65", "In 31 (5 O) 3.66 -200 -182 -180 -192 0.52", "O 109 (In4) 3.72 -1.69 -1.44 -1.27 -1.58 0.28", "O 106 (In3) 3.75 2.74 2.44 2.21 2.62 0.34", "O 158 (In3Zn) 3.81 -2.29 -2.71 -2.60 -2.82 0.40", "In 14 (5 O) 3.87 -240 -205 -204 -217 0.40", "In 33 (5 O) 3.97 -67 -66 -65 -70 0.36"]}, "run_times": ["r²SCAN ground state, with core levels and field gradients, in VASP, 2 runs (168 to 170 atoms): 506 to 779 s each on 16 vCPUs (Intel Xeon).", "LAK ground state, with core levels and field gradients, in VASP (170 atoms): 488 s on 16 vCPUs (AMD EPYC).", "HSE06 ground state, with core levels and field gradients, in VASP (170 atoms): 2,966 s on 16 vCPUs (AMD EPYC)."]}